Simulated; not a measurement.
{"material": "amorphous Si₂₁Ge₈Te₅₂Se₁₉", "family": "selector and phase-change alloys", "design": {"base": "Te", "second": "Ge", "second_percent": 8, "third": "Se", "third_percent": 19, "fourth": "Si", "fourth_percent": 21}, "nominal_atomic_percent": {"Ge": 8.0, "Se": 19.0, "Si": 21.0, "Te": 52.0}, "method": "One cell of this glass, which learned potentials quenched from the melt and DFT then relaxed. One cell's values scatter about the glass's. The melts were cooled under a load, which was chosen to bring six trial glasses near their measured densities. So fast a quench leaves more disorder than a real glass has, and the composition may really crystallise or unmix. VASP then calculated the cells in r²SCAN+rVV10 at one k-point, without spin. A cell counts as relaxed if no force is over 0.15 eV/Å. A learned potential proposes how the ions follow a strain or a field, and directions in which it slides are pinned. That can leave one cell's modulus a fifth too high. The moduli are Voigt's averages, an upper bound. Neighbours are counted within 0.4 Å of the sum of their covalent radii but not across four-membered rings, and their means are over the atoms. The mean bond length averages each kind of bond's median. The formation energy is from the elements' crystals and molecules, whose runs had their own cutoff and k-meshes, with no correction. The electrons' responses are plain r²SCAN's. The spectrum is of independent electrons on a finer mesh, with the empty bands raised by HSE06's shift. Tauc's line is fitted where α is 100,000 to 400,000 per cm. The index is at 1550 nm, from that spectrum alone. The index leaves out the defects' absorption, below the Tauc gap or under 0.25 eV in r²SCAN. A nearly gapless cell's index can be a fifth from the others'.", "check_against_measurements": {"summary": "Against measurements on chalcogenide films and glasses, this method's mean error, and its root-mean-square error in a change, were: density 3% low and 4% (32 cases, and 1 with no value); Young's modulus 14% low and 20% (32 cases); index 7% high and 11% (18 cases); dielectric constant κ 4% high and 24% (8 cases, and 2 with no value); Tauc gap 22% low and 29% (27 cases). Over amorphous materials of all sorts, they were 1% high and 2% for 50 bond lengths, and 1% high and 13% for 53 coordination numbers. Between like materials the Tauc gap did no better than predicting no change. There were too few cases to judge dielectric constant κ. No formation energy or thermal conductivity was compared.", "properties": {"density": {"bar": "met", "least_change_taken_as_resolved": "10%"}, "Young's modulus": {"bar": "missed, with an error in a change of 20%, against a bar of 13% and 44% for predicting no change", "least_change_taken_as_resolved": "22%"}, "refractive index": {"bar": "missed, with an error in a change of 11%, against a bar of 3.5% and 22% for predicting no change", "least_change_taken_as_resolved": "13%"}, "mean bond length": {"bar": "missed, with an error in a change of 2.7% among films, against a bar of 2% and 22% for predicting no change", "least_change_taken_as_resolved": "4%"}, "mean coordination number": {"bar": "missed, with an error in a change of 13% (15% among films), against a bar of 10% and 69% for predicting no change", "least_change_taken_as_resolved": "17%"}}, "failed": {"Tauc gap, between like materials": "an error in a change of 29%, against a bar of 9% and 24% for predicting no change"}}, "atoms_in_the_cell": {"Ge": 8, "Se": 19, "Si": 21, "Te": 52}, "density_g_per_cm3": 4.711, "youngs_modulus_gpa": 24.588, "mean_coordination": 2.62, "mean_bond_length_angstrom": 2.527, "formation_energy_ev_per_atom": -0.084, "bulk_modulus_gpa": 17.282, "shear_modulus_gpa": 9.735, "failures": [], "structure_from_the_learned_potential": {"cubic_cell_side_angstrom": 14.886, "positions_angstrom": {"Ge": [[12.267, 2.585, 5.115], [8.145, 8.816, 6.269], [9.692, 13.544, 11.526], [8.693, 3.251, 2.63], [1.663, 12.86, 3.755], [9.814, 2.345, 4.671], [2.399, 12.775, 11.987], [9.312, 13.081, 3.119]], "Se": [[14.759, 12.627, 7.728], [4.399, 2.951, 9.83], [8.34, 1.472, 1.071], [0.892, 4.185, 12.156], [2.838, 12.606, 9.622], [0.226, 12.024, 12.761], [0.728, 9.809, 9.96], [1.326, 6.312, 5.975], [5.314, 9.777, 1.117], [0.377, 9.424, 6.592], [6.452, 1.947, 12.705], [5.226, 0.564, 3.194], [6.281, 13.376, 11.213], [0.819, 7.838, 12.828], [0.375, 5.574, 0.696], [12.326, 3.353, 10.732], [5.734, 13.781, 14.802], [10.344, 1.741, 13.133], [1.949, 14.738, 5.251]], "Si": [[6.232, 8.501, 14.338], [0.547, 8.107, 4.755], [4.19, 0.108, 1.182], [5.423, 14.802, 12.784], [14.417, 4.206, 10.29], [14.749, 5.85, 13.375], [6.846, 0.014, 9.539], [12.402, 1.534, 12.149], [14.003, 11.262, 6.07], [2.167, 8.998, 3.286], [3.2, 5.633, 4.877], [4.691, 2.752, 2.708], [13.549, 13.621, 13.165], [10.488, 2.125, 0.532], [2.927, 10.395, 10.145], [6.479, 2.166, 10.424], [0.232, 14.684, 6.782], [0.941, 7.637, 10.568], [14.362, 7.632, 1.275], [6.975, 9.906, 2.717], [10.231, 5.532, 6.768]], "Te": [[3.621, 6.972, 2.775], [13.862, 6.528, 9.459], [3.581, 10.508, 12.626], [10.825, 11.058, 3.701], [13.715, 2.755, 2.996], [9.95, 13.58, 0.552], [2.682, 3.281, 4.159], [11.675, 10.472, 6.756], [7.627, 7.755, 8.606], [6.075, 11.709, 7.904], [3.072, 6.607, 9.685], [8.328, 4.942, 12.577], [8.418, 3.747, 10.04], [13.304, 7.574, 3.547], [14.372, 1.101, 13.634], [3.782, 2.462, 0.376], [2.937, 0.355, 12.519], [10.203, 6.798, 8.96], [6.085, 8.536, 4.713], [6.807, 12.337, 3.322], [1.256, 0.772, 8.904], [8.184, 7.158, 0.157], [12.295, 12.131, 14.786], [12.282, 10.538, 9.592], [10.498, 4.539, 1.237], [9.665, 10.987, 10.323], [14.043, 12.083, 3.713], [8.609, 3.558, 6.643], [3.387, 10.945, 4.386], [8.989, 14.823, 5.091], [6.865, 10.018, 12.41], [9.289, 14.614, 9.1], [12.224, 5.914, 13.164], [12.682, 0.338, 6.402], [0.825, 3.416, 8.312], [9.81, 7.25, 4.969], [5.921, 5.973, 11.562], [4.382, 2.876, 7.267], [5.145, 5.501, 6.521], [4.163, 8.932, 8.514], [9.508, 9.047, 12.388], [5.59, 14.433, 7.398], [12.386, 14.145, 10.92], [8.622, 11.4, 6.774], [12.076, 0.737, 1.959], [9.272, 9.292, 1.828], [12.359, 8.219, 14.71], [1.996, 13.705, 1.273], [6.463, 4.536, 2.962], [4.462, 6.816, 13.705], [12.608, 4.738, 6.539], [1.126, 9.56, 1.066]]}}, "structure_relaxed_by_dft": {"cubic_cell_side_angstrom": 14.859, "positions_angstrom": {"Ge": [[12.278, 2.507, 4.995], [8.204, 8.695, 6.316], [9.772, 13.537, 11.567], [8.606, 3.252, 2.658], [1.579, 12.825, 3.782], [9.769, 2.401, 4.706], [2.433, 12.686, 11.938], [9.119, 13.567, 2.855]], "Se": [[0.244, 12.284, 7.344], [4.328, 2.969, 9.85], [8.261, 1.524, 1.028], [1.084, 4.186, 11.841], [2.842, 12.565, 9.557], [0.284, 11.964, 12.777], [0.725, 9.753, 9.66], [1.623, 6.66, 6.352], [5.363, 9.958, 1.248], [13.909, 9.013, 6.256], [6.39, 1.977, 12.81], [5.163, 0.681, 3.258], [6.42, 13.357, 11.288], [0.642, 7.891, 12.638], [0.701, 5.326, 0.358], [12.423, 3.35, 10.601], [5.785, 13.751, 14.857], [10.365, 2.091, 13.03], [1.829, 14.812, 5.125]], "Si": [[6.21, 8.572, 14.486], [0.435, 7.883, 4.815], [4.197, 0.077, 1.247], [5.471, 14.759, 12.833], [14.52, 4.135, 10.039], [14.831, 5.762, 13.106], [6.842, 0.081, 9.626], [12.416, 1.609, 12.121], [13.748, 11.249, 5.815], [1.986, 8.986, 3.434], [3.224, 5.7, 5.037], [4.532, 2.844, 2.739], [13.569, 13.577, 13.074], [10.416, 2.128, 0.496], [2.907, 10.318, 10.005], [6.396, 2.216, 10.531], [0.206, 14.514, 6.724], [0.965, 7.634, 10.415], [14.543, 7.207, 1.227], [7.0, 10.054, 2.867], [10.448, 5.654, 6.762]], "Te": [[3.53, 7.051, 2.906], [13.951, 6.45, 9.215], [3.559, 10.362, 12.501], [10.664, 11.592, 3.713], [13.702, 2.41, 2.82], [9.669, 13.483, 14.647], [2.513, 3.447, 4.18], [11.383, 11.576, 6.72], [7.737, 7.365, 8.536], [5.835, 11.637, 8.149], [3.208, 6.672, 9.794], [8.288, 4.956, 12.758], [8.303, 3.851, 10.191], [13.827, 6.351, 3.468], [14.375, 1.091, 13.607], [3.557, 2.384, 0.45], [2.989, 0.28, 12.494], [10.37, 6.774, 9.047], [6.174, 8.458, 4.7], [6.769, 12.449, 3.577], [1.197, 0.623, 8.866], [8.286, 7.363, 0.292], [11.999, 12.042, 14.4], [12.226, 10.824, 9.498], [10.511, 4.516, 1.361], [9.683, 10.968, 10.474], [13.916, 12.14, 3.465], [8.715, 3.802, 6.625], [3.136, 10.87, 4.669], [8.842, 0.054, 5.19], [6.807, 9.954, 12.433], [9.311, 14.772, 9.201], [12.3, 5.661, 13.049], [12.622, 0.301, 6.409], [0.919, 3.227, 8.072], [10.194, 7.518, 5.072], [5.855, 5.975, 11.783], [4.62, 2.739, 7.337], [5.227, 5.395, 6.595], [4.175, 8.93, 8.34], [9.482, 9.058, 12.693], [5.594, 14.388, 7.497], [12.394, 14.198, 10.866], [8.353, 11.255, 7.011], [11.946, 0.547, 1.803], [9.368, 9.579, 2.029], [12.454, 7.842, 14.784], [2.158, 13.411, 1.287], [6.372, 4.6, 2.887], [4.462, 6.826, 13.983], [12.753, 4.666, 6.43], [1.005, 9.383, 1.137]]}}, "run_times": ["melt and quench on a learned NEP in LAMMPS, and an anneal on PET-MAD-S 1.6, 6 runs (100 atoms): 646 to 673 s each on 4 vCPUs (Intel Xeon).", "r²SCAN+rVV10 relaxation in VASP, 6 runs (100 atoms): 385 to 1,511 s each on 16 vCPUs (AMD EPYC, Intel Xeon).", "r²SCAN response to a field in VASP, 3 runs (100 atoms): 1,312 to 2,817 s each on 16 vCPUs (AMD EPYC, Intel Xeon).", "r²SCAN+rVV10 force constants in VASP, 3 runs (100 atoms): 691 to 1,182 s each on 16 vCPUs (AMD EPYC, Intel Xeon).", "r²SCAN+rVV10 elastic constants in VASP, 6 runs (100 atoms): 851 to 1,386 s each on 16 vCPUs (AMD EPYC, Intel Xeon).", "HSE06 levels in VASP, 4 runs (100 atoms): 203 to 237 s each on 16 vCPUs (AMD EPYC).", "r²SCAN optical spectrum in VASP, 4 runs (100 atoms): 454 to 1,099 s each on 16 vCPUs (AMD EPYC, Intel Xeon).", "r²SCAN response to a field in VASP, with no result: 166 s on 16 vCPUs (AMD EPYC)."]}